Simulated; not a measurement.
{"formula": "SrHfS3", "space_group": "Pmc2_1", "property": "effective masses", "method": {"name": "r²SCAN without spin–orbit coupling or phonons, as the bare bands' conductivity masses, averaged over each edge's carriers at 300 K", "program": "The DFT code and BoltzTraP2 26.3.1", "known_error": "In our tests against HSE06 with spin–orbit coupling, r²SCAN's mean masses were 8% off for the electrons of 12 semiconductors and 13% off for the holes of nine, which were mostly too light."}, "notes": ["A carrier's mass is the harmonic mean over directions.", "The distance to the next band is the least at one k-point, among the states within 0.1 eV of the edge.", "Coordinates of k are in the reciprocal axes of the conventional cell.", "The remaining notes are on the crystal's structure and ground state.", "The gap in r²SCAN is typically 20 to 30% too narrow, by our tests.", "With spin–orbit coupling a gap in r²SCAN is usually too narrow, so it needn't be nearer the real one than the gap without."], "caution": "The crystal's structure or ground state is in some doubt; see the notes after the results.", "values": {"electron_mass_mₑ": 0.33, "electron_masses_by_direction_mₑ": {"along a": 0.22, "along b": 0.45, "along c": 0.47}, "electron_density_of_states_mass_mₑ": 0.82, "effective_density_of_conduction_states_at_300_K_per_cm3": 1.9e+19, "conduction_bottom_at": "Γ", "distance_to_the_next_conduction_band_eV": 0.0, "hole_mass_mₑ": 0.57, "hole_masses_by_direction_mₑ": {"along c": 0.56, "along b": 0.56, "along a": 0.59}, "hole_density_of_states_mass_mₑ": 1.7, "effective_density_of_valence_states_at_300_K_per_cm3": 5.6e+19, "valence_top_at": "zone-boundary point k = (0.5, 0, 0)", "distance_to_the_next_valence_band_eV": 0.0}, "structure": {"cell": {"a": 5.057, "b": 6.828, "c": 6.828}, "sites": [["Sr", "2a", 0, 0.2334, 0], ["Hf", "2b", 0.5, 0.2523, 0.4835], ["S", "2a", 0, 0.2467, 0.4805], ["S", "2b", 0.5, 0.0692, 0.8014], ["S", "2b", 0.5, 0.4278, 0.1601]], "relaxed_in": "r²SCAN", "starting_structure": "a calculated one from the Alexandria database"}, "ground_state": {"method": "r²SCAN", "program": "dft", "energy_above_hull_meV_per_atom": 62, "magnetic_order": "none"}, "notes_on_the_results": {"notes": ["Two bands meet at the conduction bottom, to within 5 meV.", "The valence band comes within 0.02 eV of its top at Γ too.", "Two bands meet at the valence top, to within 5 meV.", "The remaining notes are on the crystal's structure and ground state.", "The crystal lies 62 meV per atom above another structure of this formula, one from OQMD in space group Pnma."]}, "run_times": {"this_property": ["r²SCAN single point with band energies (10 atoms, 48 k-points, bands at 54 k-points): 39 s on 4 vCPUs (Intel Xeon).", "r²SCAN single point with band energies, 5 runs (10 atoms, 48 k-points): from 10 s (bands at 267 k-points) to 36 s (bands at 249 k-points) on 16 vCPUs, summing to 93 s.", "BoltzTraP2, band interpolation and Boltzmann transport (10 atoms, 6 bands, 785 irreducible k-points): 36 s on 4 vCPUs (AMD EPYC).", "Together these used 30 vCPU-minutes."]}}